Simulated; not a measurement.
{"formula": "CaMgSiO4", "space_group": "Pnma", "property": "the elastic constants, and the bulk, shear and Young's moduli", "method": {"name": "small strains, starting from the crystal as relaxed in LDA", "program": "our DFT code", "run_in": "LDA", "as_run": ["Our DFT code strained the relaxed crystal, in LDA."], "in_general": "The cell is strained slightly along each independent direction, its atoms are relaxed, and the elastic constants are read from the stresses, in the ground state's own method and magnetic order. The moduli are Hill's means for a dense polycrystal at 0 K. They say how a perfect crystal gives at first, and nothing of when it yields or breaks. Our DFT code, VASP or ABINIT gives the forces and stresses, and our own scripts fit the constants to them. Outside our DFT code they also relax the atoms, and they correct VASP's stress for its cutoff."}, "notes": ["Our DFT code strained the relaxed crystal, in LDA."], "structure": {"cell": {"a": 10.921, "b": 6.271, "c": 4.768}, "sites": [["Ca", "4c", 0.2245, 0.25, 0.4798], ["Mg", "4a", 0, 0, 0], ["Si", "4c", 0.4193, 0.25, 0.914], ["O", "4c", 0.0532, 0.25, 0.7466], ["O", "4c", 0.4228, 0.25, 0.2525], ["O", "8d", 0.1478, 0.5427, 0.2731]], "relaxed_in": "LDA", "starting_structure": "a measured one from the Crystallography Open Database"}, "values": {"bulk_modulus_in_GPa": 118, "shear_modulus_in_GPa": 60, "Young's_modulus_in_GPa": 154}, "notes_on_the_results": {"notes": ["Elastic constants in GPa (atoms relaxed under strains of about 1%, x along a and y in the plane of a and b): C₁₁ = 163, C₁₂ = 86.2, C₁₃ = 68.9, C₂₂ = 196, C₂₃ = 82.3, C₃₃ = 242, C₄₄ = 65.9, C₅₅ = 65.8, C₆₆ = 51.9.", "A polycrystal, by Hill's mean: bulk modulus 118 GPa, shear modulus 60.0 GPa, Young's modulus 154 GPa, Poisson's ratio 0.28."]}, "run_times": {"this_calculation": ["Our DFT code, LDA relaxation in a fixed cell for the elastic constants, 7 runs (28 atoms, 60 k-points): from 7 s (2 steps) to 22 s (5 steps) on 16 vCPUs, summing to 1.7 min."]}}